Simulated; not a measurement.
{"formula": "FeC3O3S", "space_group": "P-1", "property": "electric field gradients and quadrupole couplings", "method": {"name": "r²SCAN+rVV10", "program": "dft", "known_error": "In our tests on 74 crystals, 83 quadrupole couplings of various elements lay typically 10% from the measured ones, and within 25% four times in five, though small ones can be far off."}, "notes": ["The gradients are for atoms at rest. Vzz is the tensor's principal value of largest size. A coupling is the size of eQVzz/h, for the isotope's tabulated quadrupole moment Q (Stone, IAEA, INDC(NDS)-0833, 2021). A site's number counts its element's sites in the structure's order.", "The remaining notes are on the crystal's structure and ground state.", "In a crystal of molecules, the gap in r²SCAN+rVV10 was typically 35 to 45% narrower than by G₀W₀ in our tests."], "caution": "Some of these results are doubtful; see the notes after them.", "values": {"sites": {"Fe1": {"Vzz_1e21_V_per_m2": 5.47, "asymmetry": 0.96}, "Fe2": {"Vzz_1e21_V_per_m2": 5.28, "asymmetry": 0.87}, "C1": {"Vzz_1e21_V_per_m2": -6.59, "asymmetry": 0.07}, "C2": {"Vzz_1e21_V_per_m2": -6.69, "asymmetry": 0.03}, "C3": {"Vzz_1e21_V_per_m2": -6.57, "asymmetry": 0.08}, "C4": {"Vzz_1e21_V_per_m2": -6.57, "asymmetry": 0.05}, "C5": {"Vzz_1e21_V_per_m2": -6.64, "asymmetry": 0.04}, "C6": {"Vzz_1e21_V_per_m2": -6.67, "asymmetry": 0.01}, "O1": {"Vzz_1e21_V_per_m2": -1.56, "asymmetry": 0.31, "Vzz_axis": "towards a neighbouring C", "isotope": "17O", "quadrupole_coupling_size_MHz": 0.964, "highest_NQR_line_MHz": 0.284}, "O2": {"Vzz_1e21_V_per_m2": 1.38, "asymmetry": 0.82, "Vzz_axis": "at 88° to its shortest bond (to C)", "isotope": "17O", "quadrupole_coupling_size_MHz": 0.855, "highest_NQR_line_MHz": 0.233}, "O3": {"Vzz_1e21_V_per_m2": -1.22, "asymmetry": 0.71, "Vzz_axis": "towards a neighbouring C", "isotope": "17O", "quadrupole_coupling_size_MHz": 0.758, "highest_NQR_line_MHz": 0.21}, "O4": {"Vzz_1e21_V_per_m2": 1.52, "asymmetry": 0.34, "Vzz_axis": "at 87° to its shortest bond (to C)", "isotope": "17O", "quadrupole_coupling_size_MHz": 0.94, "highest_NQR_line_MHz": 0.276}, "O5": {"Vzz_1e21_V_per_m2": -1.42, "asymmetry": 0.59, "Vzz_axis": "towards a neighbouring C", "isotope": "17O", "quadrupole_coupling_size_MHz": 0.882, "highest_NQR_line_MHz": 0.25}, "O6": {"Vzz_1e21_V_per_m2": -1.5, "asymmetry": 0.29, "Vzz_axis": "towards a neighbouring C", "isotope": "17O", "quadrupole_coupling_size_MHz": 0.927, "highest_NQR_line_MHz": 0.274}, "S1": {"Vzz_1e21_V_per_m2": 16.1, "asymmetry": 0.12, "isotope": "33S", "quadrupole_coupling_size_MHz": 27.0, "highest_NQR_line_MHz": 13.5}, "S2": {"Vzz_1e21_V_per_m2": 17.4, "asymmetry": 0.13, "isotope": "33S", "quadrupole_coupling_size_MHz": 29.2, "highest_NQR_line_MHz": 14.6}}}, "structure": {"cell": {"a": 6.332, "b": 7.516, "c": 11.309, "alpha": 85.02, "beta": 75.06, "gamma": 78.67}, "sites": [["Fe", "2i", 0.1383, 0.0079, 0.2242], ["Fe", "2i", 0.2945, 0.6778, 0.2652], ["C", "2i", 0.0443, 0.5971, 0.3255], ["C", "2i", 0.104, 0.2147, 0.1382], ["C", "2i", 0.1401, 0.0131, 0.7124], ["C", "2i", 0.1652, 0.1019, 0.3553], ["C", "2i", 0.3468, 0.7048, 0.4081], ["C", "2i", 0.4692, 0.4656, 0.2309], ["O", "2i", 0.0811, 0.3525, 0.0864], ["O", "2i", 0.119, 0.4565, 0.6392], ["O", "2i", 0.1792, 0.1665, 0.4405], ["O", "2i", 0.32, 0.0315, 0.6705], ["O", "2i", 0.3804, 0.7235, 0.5005], ["O", "2i", 0.4212, 0.6741, 0.7901], ["S", "2i", 0.2429, 0.7937, 0.0834], ["S", "2i", 0.4843, 0.8719, 0.1435]], "relaxed_in": "r²SCAN+rVV10", "starting_structure": "a measured one from the Crystallography Open Database"}, "ground_state": {"method": "r²SCAN+rVV10", "program": "dft", "energy_above_hull_meV_per_atom": 300, "magnetic_order": "none"}, "notes_on_the_results": {"notes": ["By Löwdin's projections, O1's p orbital along the axis of Vzz holds 1.57 electrons, and the two across it 1.49 each on average; O4's p orbital along the axis of Vzz holds 1.48 electrons, and the two across it 1.54 each on average; O6's p orbital along the axis of Vzz holds 1.57 electrons, and the two across it 1.49 each on average. These counts move charge from anions to cations, so they compare only between sites with like neighbours, and to about 0.03 electron. In our tests an imbalance of under 0.2 electron followed the gradient poorly.", "Where the asymmetry is near 1, Vzz's sign and axis say little.", "The remaining notes are on the crystal's structure and ground state.", "Its volume ends 7% smaller than in the measured structure from which it began. The calculation leaves out thermal and zero-point expansion."]}, "run_times": {"this_property": ["r²SCAN+rVV10 single point with electric field gradients (32 atoms, 90 k-points): 71 s on 16 vCPUs (Intel Xeon).", "r²SCAN+rVV10 single point (32 atoms, 90 k-points): 45 s on 16 vCPUs (Intel Xeon).", "Together these used 31 vCPU-minutes."]}}